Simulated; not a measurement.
{"formula": "ZrIrPdIn", "space_group": "F-43m", "property": "optical response and colour of a metal", "method": {"name": "r²SCAN", "program": "dft", "known_error": "In our tests on 21 metals, its reflectance near 633 nm missed the measured one by 4 percentage points in the median, but by 19 to 28 in copper, TiN and AuAl₂, and in an earlier test by 38 in VN."}, "notes": ["The spectrum is that of independent particles, without local fields or spin–orbit coupling. The free electrons' damping isn't calculated, but taken as 0.1 eV. The transitions between bands are smeared by 0.1 eV, and their lifetimes, which would smooth peaks and dips, are left out.", "A reflectance is a flat surface's at normal incidence, and the colour is that of its mirror reflection in daylight. They and ε are means over polarisations. The film is free-standing and has that mean ε, and the sunlight is AM1.5G. The sphere is far smaller than the wavelength, and a value for a range is a mean over photon energy. The dip is the lowest clear local minimum from 390 to 750 nm, and its place is only rough.", "The lowest plasmon is taken as the first energy at which ε₁ rises through zero with an ε₂ under 2, or under 5 if that zero is sharp. The strongest peak of energy loss can lie far higher. Over 8 eV ε₁ often grazes zero, so the plasmon can be many eV wide, and another zero could have counted. Its energy hasn't been tested against measurement."], "values": {"unscreened_plasma_energy_of_free_electrons_eV": 4.53, "lowest_plasmon_eV": 13.2, "interband_onset_eV": null, "reflectance_percent": {"450 nm": 43, "550 nm": 40, "633 nm": 47, "650 nm": 48}, "permittivity_at_633_nm": {"ε1": 1.6, "ε2": 15}, "dip_in_reflectance": {"wavelength_nm": 540, "reflectance_percent": 40}, "interband_ε2": {"0.5 eV": 61, "0.75 eV": 61, "1 eV": 32, "1.25 eV": 13, "1.5 eV": 8.0, "2 eV": 13, "3 eV": 17, "5 eV": 12}, "colour_CIELAB": {"L*": 70, "a*": 5, "b*": -2, "C*": 5}, "sunlight_absorbed_by_an_opaque_piece_percent": 46, "daylight_through_a_10_nm_film_percent": 34, "absorption_of_a_small_sphere_in_water_um2_per_um3": {"400 to 700 nm": 13, "700 to 1350 nm": 8.4}, "mean_interband_ε2_from_800_to_2500_nm": 34}, "structure": {"cell": {"a": 6.545}, "sites": [["Zr", "4a", 0, 0, 0], ["Ir", "4c", 0.25, 0.25, 0.25], ["Pd", "4d", 0.75, 0.75, 0.75], ["In", "4b", 0.5, 0.5, 0.5]], "relaxed_in": "r²SCAN", "starting_structure": "a calculated one from the Alexandria database"}, "ground_state": {"method": "r²SCAN", "program": "dft", "energy_above_hull_meV_per_atom": 51, "magnetic_order": "none"}, "notes_on_the_results": {"notes": ["The mean ε₁ first rises through zero at 1.52 eV, but with an ε₂ of 8.7 that is too damped to count as a plasmon. The lowest zero that is sharp, or has little loss, is the plasmon at 13.20 eV.", "Up to 8 eV, the mean ε₂ of the transitions between bands has local peaks of 68 at 0.6 eV, 17 at 1.9 eV, 18 at 3.1 eV and 15 at 4.6 eV. It is already over 1 at 0.3 eV, the lowest energy that is looked at, so no onset is given. A clear window, in which it stays under 1 just above the plasmon, is looked for only where the plasmon lies under 5 eV.", "Between 0.5 and 5 eV, a small sphere of it in water absorbs with its most prominent peak at 1.47 eV, where its cross-section for each volume is 18 μm² per μm³ and ε is −2.7 + 8.6i. By 5 eV that cross-section has risen further, to 46. The sphere's plasmon needs ε₁ near −3.5 and a small ε₂."]}, "run_times": {"this_property": ["r²SCAN single point with independent-particle optics (4 atoms, 1,024 k-points, 68 bands, k·p interpolation between the k-points): 27 s on 4 vCPUs (AMD EPYC)."]}}